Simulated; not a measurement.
{"formula": "Cu(NH3)2Cl2", "space_group": "Cmcm", "property": "electric field gradients and quadrupole couplings", "method": {"name": "r²SCAN+U+rVV10 (U = 3 eV on Cu)", "program": "dft", "known_error": "In our tests on 74 crystals, none a known magnet or with a U, 83 quadrupole couplings lay typically 10% from the measured ones, but small ones can be far off, and in four salts with nearly degenerate d orbitals Fe's Mössbauer splittings were mostly 1.6 to 3 times too large."}, "notes": ["The gradients are for atoms at rest. Vzz is the tensor's principal value of largest size. A coupling is the size of eQVzz/h, for the isotope's tabulated quadrupole moment Q (Stone, IAEA, INDC(NDS)-0833, 2021). A site's number counts its element's sites in the structure's order.", "The gradients are those of the magnetic state, whose order, uneven filling of the orbitals or slight distortion can give a site a gradient or an asymmetry that the structure's symmetry forbids. Where it makes a site's atoms differ, the largest is given. An NQR line leaves out the hyperfine field of that order, which would split it.", "Our tests had no ²H, and no ¹⁴N in a molecule. Where water or a CH₃, NH₃ or NH₄ group turns, a measured coupling is an average, and can be far smaller.", "The remaining notes are on the crystal's structure and ground state.", "In our tests on ten oxides and oxychlorides of divalent Cu, the gap in r²SCAN with a U missed measured ones by 0.4 eV on average, and was from 1.0 too narrow to 0.4 too wide.", "r²SCAN+U+rVV10 can choose the wrong magnetic order, or give one to a crystal that really has none."], "caution": "Some of these results are doubtful; see the notes after them.", "structure": {"cell": {"a": 7.625, "b": 10.68, "c": 5.655}, "sites": [["Cu", "4c", 0, 0.1102, 0.25], ["N", "8g", 0.242, 0.6093, 0.25], ["H", "8g", 0.1958, 0.5196, 0.25], ["H", "16h", 0.1905, 0.3474, 0.6049], ["Cl", "4c", 0, 0.3338, 0.25], ["Cl", "4c", 0, 0.8882, 0.25]], "relaxed_in": "r²SCAN+U+rVV10 (U = 3 eV on Cu)", "starting_structure": "a measured one from the Crystallography Open Database"}, "values": {"sites": {"Cu": {"Vzz_1e21_V_per_m2": -10.2, "asymmetry": 0.21, "Vzz_axis": "along c", "isotope": "63Cu", "quadrupole_coupling_size_MHz": 54.4, "highest_NQR_line_MHz": 27.4}, "N": {"Vzz_1e21_V_per_m2": -4.17, "asymmetry": 0.02, "isotope": "14N", "quadrupole_coupling_size_MHz": 2.06, "highest_NQR_line_MHz": 1.55}, "H1": {"Vzz_1e21_V_per_m2": 3.34, "asymmetry": 0.08, "isotope": "2H", "quadrupole_coupling_size_MHz": 0.231, "highest_NQR_line_MHz": 0.178}, "H2": {"Vzz_1e21_V_per_m2": 3.36, "asymmetry": 0.06, "isotope": "2H", "quadrupole_coupling_size_MHz": 0.232, "highest_NQR_line_MHz": 0.178}, "Cl1": {"Vzz_1e21_V_per_m2": 8.74, "asymmetry": 0.18, "isotope": "35Cl", "quadrupole_coupling_size_MHz": 17.3, "highest_NQR_line_MHz": 8.68}, "Cl2": {"Vzz_1e21_V_per_m2": -8.29, "asymmetry": 0.95, "isotope": "35Cl", "quadrupole_coupling_size_MHz": 16.4, "highest_NQR_line_MHz": 9.35}}}, "ground_state": {"method": "r²SCAN+U+rVV10", "program": "dft", "energy_above_hull_meV_per_atom": 35, "magnetic_order": "antiferromagnetic"}, "notes_on_the_results": {"notes": ["By Löwdin's projections, Cu's d orbitals hold 9.36 electrons, and dxy + dx²−y² − (dxz + dyz)/2 − dz² is −0.54, with z along the axis of Vzz. These counts move charge from anions to cations, so they compare only between sites with like neighbours, and to about 0.03 electron. A positive imbalance makes Vzz more positive, but uneven p orbitals, which aren't counted, often outweigh it.", "Where the asymmetry is near 1, Vzz's sign and axis say little.", "The remaining notes are on the crystal's structure and ground state.", "The lowest calculated mixture of competing phases rests on the fitted energy of Cu, with which that metal's compounds are usually off by 0.1 eV for each of its atoms, and seldom by over 0.3. Alloys and other metal-rich compounds of Cu are left out in r²SCAN+U+rVV10, and one of them might lower the mixture.", "The electrons with a U may settle in several states, and this is the lowest that a search found in this cell."]}, "run_times": {"this_property": ["r²SCAN+U+rVV10 single point with electric field gradients (44 atoms, 90 k-points, spin-polarised): 42 s on 16 vCPUs (AMD EPYC).", "r²SCAN+U+rVV10 single point (44 atoms, 90 k-points, spin-polarised): 40 s on 16 vCPUs (AMD EPYC).", "Together these used 22 vCPU-minutes."]}}